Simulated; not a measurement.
{"formula": "CsCa2Cr2H11", "space_group": "I4/mmm", "property": "band gap", "method": {"name": "HSE06, without phonons or spin–orbit coupling", "program": "dft", "known_error": "In our tests on 44 magnetic insulators of 3d metals, HSE06 missed the measured gap, mostly an edge of absorption, by 0.7 eV on average, and was usually too wide."}, "notes": ["HSE06 can open a false gap in a magnetic chalcogenide, pnictide or intermetallic compound of V, Cr, Fe, Co or Ni that is really a metal, or make a real gap far too wide: in one of our tests three times the measured one.", "Excitations within a partly filled d shell can absorb light far below this gap.", "Coordinates of k are in the reciprocal axes of the conventional cell.", "The remaining notes are on the crystal's structure and ground state.", "r²SCAN can choose the wrong magnetic order, or give one to a crystal that really has none."], "values": {"band_gap_eV": 4.39, "gap_type": "indirect", "valence_top_at": "zone-boundary point k = (0.5, 0, 0.5)", "conduction_bottom_at": "zone-boundary point k = (0, 0, 1)", "least_direct_gap_eV": 4.5, "least_direct_gap_at": "zone-boundary point k = (0, 0, 1)"}, "structure": {"cell": {"a": 5.361, "c": 14.034}, "sites": [["Cs", "2a", 0, 0, 0], ["Ca", "4d", 0, 0.5, 0.25], ["Cr", "4e", 0, 0, 0.3724], ["H", "2b", 0, 0, 0.5], ["H", "4e", 0, 0, 0.2522], ["H", "16m", 0.2231, 0.2231, 0.3551]], "relaxed_in": "r²SCAN", "starting_structure": "a calculated one, made by putting other elements into a structure from the Materials Project or the Crystallography Open Database and relaxing it with the learned potential PET-OMat"}, "ground_state": {"method": "r²SCAN", "program": "dft", "energy_above_hull_meV_per_atom": 0, "band_gap_eV": 2.87, "magnetic_order": "antiferromagnetic"}, "run_times": {"this_property": ["HSE06 single point with band energies (16 atoms, 32 k-points, bands at 3 k-points, spin-polarised): 50 s on 16 vCPUs (Intel Xeon)."]}}